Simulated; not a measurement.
{"formula": "Sr2TaN3", "space_group": "Cmc2_1", "property": "point defect", "of": {"defect": "interstitial N"}, "method": {"name": "r²SCAN supercell at one k-point, searched from several starting structures in PBEsol, corrected for its size, and set against HSE06's band edges", "program": "VASP 6.6.1, with our DFT code for the band edges and the permittivity, and pydefect 0.10.1 for the correction"}, "notes": ["Charges from +1 to −3 were calculated, in a supercell of 72 atoms whose images lie 11.2 Å apart. There, at one mean-value k-point, away from Γ, VASP relaxed 16 defect structures with PBEsol, and then, with r²SCAN, the best at each charge that the defect held. A relaxation stops, often at its first step in the second functional, once it is predicted to gain under 4 meV more in the first or 8 meV in the second, and that gain is counted. One that runs out of steps may have up to 50 meV left. The size correction (after Kumagai and Oba) uses a static permittivity of 9.3 to 12.9 by axis.", "N₂ is taken as no richer than at 1000 K and 1 bar, and all else is at 0 K.", "The remaining notes are on the crystal's structure and ground state.", "The gap in r²SCAN is typically 20 to 30% too narrow, by our tests."], "caution": "Some of these results are doubtful; see the notes after them.", "values": {"host_band_gap_eV": 3.29, "stable_charges": null, "transition_levels": [{"charges": "0/-1", "above_valence_band_eV": 2.0, "below_conduction_band_eV": 1.29}], "formation_energy_with_fermi_level_at_valence_band_top_eV": {"+1": 2.5, "0": 2.28, "-1": 4.28, "-3": 11.08}, "formation_energy_with_fermi_level_in_mid_gap_eV": 2.28, "growth_for_these_energies": {"favours_the_defect": "most", "chemical_potentials_from_elements_at_0_K_eV": {"N": -1.03}, "in_equilibrium_with": ["N₂ gas at 1000 K and 1 bar"]}, "opposite_growth": {"chemical_potentials_from_elements_at_0_K_eV": {"N": -2.64}, "in_equilibrium_with": ["elemental Sr", "solid Ta₂N from the Materials Project"], "adds_to_formation_energy_eV": 1.61}, "unpaired_electrons": {"0": 1, "-1": 0}, "capture_of_a_carrier": {"charge_before": -1, "captures": "hole", "zero_phonon_line_eV": 2.0, "relaxation_energy_eV": 0.75, "mean_phonon_energy_meV": 76, "huang_rhys_factor": 9.8, "classical_barrier_to_nonradiative_capture_eV": 0.52, "emission_peak_if_radiative_eV": 1.25, "emission_width_at_300_K_eV": 0.59}}, "structure": {"cell": {"a": 11.783, "b": 6.869, "c": 5.579}, "sites": [["Sr", "8b", 0.1612, 0.1703, 0], ["Ta", "4a", 0, 0.345, 0.4732], ["N", "4a", 0, 0.3933, 0.1271], ["N", "8b", 0.1366, 0.198, 0.5318]], "relaxed_in": "r²SCAN", "starting_structure": "a guess, made by putting other elements into another crystal's structure, and relaxing or resizing it with learned potentials"}, "ground_state": {"method": "r²SCAN", "program": "our DFT code", "energy_above_hull_meV_per_atom": 0, "magnetic_order": "none"}, "notes_on_the_results": {"notes": ["Aligned by the mean electrostatic potential, HSE06's valence-band top lies 0.49 eV below r²SCAN's, and its conduction-band bottom 0.10 eV above r²SCAN's, whose gap is 2.69 eV with the supercell's settings. These values leave out spin–orbit coupling, which hardly changes the ground state's gap. Unless it is said below, a deep level stays put while those edges move, so its depth changes by that edge's shift.", "No positive state was found to be stable in the gap (though the crossing (+1/0) lies only 0.22 eV inside the valence band).", "At a charge of −1, it has 1 N at 1.50 Å. At a charge of 0, with one unpaired electron and 84% of the atoms' spin on two N, it has 1 N at 1.39 Å.", "At a charge of +1 it or the atoms near it can rearrange, but the best such structure that was found misses being stable by 0.22 eV where it comes nearest: it has 2 N at 1.56 Å.", "From its element at 0 K, whatever else that would form, it costs 1.03 eV less.", "At a charge of −1 the defect can capture a hole from the valence-band top, which frees 2.00 eV. The atoms then move, by 2.6 amu^½ Å in mass-weighted distance, and give 0.75 eV to phonons, so the emission peaks at 1.25 eV. Of that relaxation, 0.19 eV is the correction for the cell's size, mostly for the ions' polarisation beyond it. The motion and its forces are only those within the cell. By the forces that set off that motion, the phonons' mean energy is 76 meV, and so the Huang–Rhys factor is 9.8. That makes the band 0.56 eV wide at half its height in the cold, and 0.59 eV at 300 K. The two states' parabolas cross 0.52 eV up, which is the classical barrier to capture without light. Any error in HSE06's gap passes into these energies. Stiff modes rule the phonons' mean energy, so the Huang–Rhys factor is a lower bound. In our tests in GaN, this method's emission peaks were 0.15 to 0.9 eV too low.", "A separate search, for the crystal's doping limits, found this defect lower, with a formation energy at the valence-band top of 2.05 eV at a charge of +2. So which charges are stable isn't settled, nor is any level or energy that this undercuts.", "These numbers aren't settled, and are only for information. The charges that came out stable are 0 and −1.", "With the Fermi level at the valence-band top, the formation energy is 8.60 eV at a charge of −2. By these runs that charge is never stable, and in a larger cell the defect may not keep it.", "Each charge's spin was chosen at a k-point that splits degenerate levels, and in PBEsol unless another came close there, so a higher one may be the true one. Only its likeliest places were calculated, so a lower one may have been missed. Only the nearest neighbours are listed, so longer bonds may be left out. HSE06 often makes so wide a gap too narrow, by a few tenths of an eV or, in the widest, by over 2 eV, so levels may lie further from one edge or both than is given, and one just inside the true gap may be missed. The edges' error also passes into the formation energies of charged states, and of those with a shallow or localised carrier."], "on_the_method": {"known_error": "This sort of defect wasn't checked systematically, but donors' levels deeper than 0.1 eV were 0.4 eV from measured ones on average, and anion vacancies' 0.6 eV; formation energies were 0.5 eV off for Schottky and Frenkel pairs, nearly all in halides, and a like calculation of neutral oxygen vacancies was 0.8 eV off."}}, "run_times": {"this_property": ["Our DFT code, r²SCAN single point (12 atoms, 48 k-points): 14 s on 4 vCPUs (Intel Xeon).", "Our DFT code, HSE06 single point (12 atoms, 48 k-points): 53 s on 16 vCPUs (Intel Xeon).", "Our DFT code, r²SCAN single point with band energies (12 atoms, 90 k-points, bands at 4 k-points): 20 s on 4 vCPUs (Intel Xeon).", "Our DFT code, r²SCAN DFPT Γ-point phonons, permittivity and Born charges with their ground state (12 atoms, 72 k-points, further k-points of its own for the field's response): 28 s on 16 vCPUs (AMD EPYC).", "pydefect, finite-size charge corrections, 25 runs: 2 to 5 s each on 4 vCPUs (AMD EPYC), summing to 67 s.", "Its runs, timed or not, include those on the perfect crystal, and any on an element, but not those behind its hull of competing phases."]}}